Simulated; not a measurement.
{"formula": "Sc6SnSe3", "space_group": "P2_1/m", "property": "Mössbauer parameters", "of": {"nucleus": "119Sn"}, "method": {"name": "r²SCAN", "program": "dft", "known_error": "In our tests its isomer shifts missed 27 measured ones by 0.12 mm/s on average, and its splittings were typically a quarter off, and too large for tin(II)."}, "notes": ["The parameters are for atoms at rest. Velocities are for the γ ray of 23.87 keV. The splitting has the sign of eQVzz, for the excited level's tabulated quadrupole moment Q of −132 mb (Stone, IAEA, INDC(NDS)-0833, 2021).", "The hyperfine field rests on the calculated magnetic order, leaves out its orbital and dipolar parts, and isn't given as a value. At Sb in Pd₂MnSb it was 15% too large (Phys. Rev. C 13, OSTI 7362589).", "The isomer shift is against CaSnO₃ or SnO₂, from the density at the nucleus by a straight line that is fitted to the measured shifts of 27 sites. How well it ranks similar crystals hasn't been tested.", "Spin–orbit coupling is left out, which can move the gradients at and beside Sn. In our tests it moved some heavy elements' by next to nothing, and Bi's in Bi₂Se₃ by over half.", "The gradients are those of the magnetic state, whose order, uneven filling of the orbitals or slight distortion can give a site a gradient or an asymmetry that the structure's symmetry forbids.", "A range runs over a site's atoms, which the magnetic state makes differ."], "caution": "The crystal's structure or ground state is in some doubt; see the notes after the results.", "values": {"sites": {"Sn": {"isomer_shift_mm_per_s": 1.76, "quadrupole_splitting_mm_per_s": 0.61, "Vzz_1e21_V_per_m2": -7.19, "asymmetry": {"from": 0.41, "to": 0.43}, "Vzz_axis": "along b", "contact_hyperfine_field_T": null}}}, "structure": {"cell": {"a": 11.207, "b": 3.891, "c": 11.488, "beta": 116.19}, "sites": [["Sc", "2e", 0.0572, 0.25, 0.4182], ["Sc", "2e", 0.1387, 0.25, 0.991], ["Sc", "2e", 0.4078, 0.25, 0.5405], ["Sc", "2e", 0.5739, 0.25, 0.916], ["Sc", "2e", 0.7112, 0.25, 0.2769], ["Sc", "2e", 0.7832, 0.25, 0.7546], ["Sn", "2e", 0.4203, 0.25, 0.2702], ["Se", "2e", 0.0257, 0.25, 0.1635], ["Se", "2e", 0.3265, 0.25, 0.9004], ["Se", "2e", 0.7704, 0.25, 0.5246]], "relaxed_in": "r²SCAN", "starting_structure": "a calculated one from the Alexandria database"}, "ground_state": {"method": "r²SCAN", "program": "dft", "energy_above_hull_meV_per_atom": 98, "magnetic_order": "ferrimagnetic", "kind_of_order_is_decided_in_this_method": false}, "notes_on_the_results": {"notes": ["At Sn the calculation gives a contact hyperfine field of −4.4 to −4.2 T, counted as positive along the crystal's net spin moment.", "By Löwdin's projections, Sn's valence shell holds 1.41 s and 3.53 p electrons, of which the p orbital along the axis of Vzz holds 1.16 electrons, and the two across it 1.18 each on average. These counts move charge from anions to cations, so they compare only between sites with like neighbours, and to about 0.03 electron. In our tests an imbalance of under 0.2 electron followed the gradient poorly. In a few test crystals an s electron was worth about +3.6 mm/s of shift, and a p electron −0.4.", "The remaining notes are on the crystal's structure and ground state.", "The magnetic order is undecided, since the lowest states are too close to rank with confidence. DFT often gives a metal weak moments that the real one lacks, so this one's may not be real."]}, "run_times": {"this_property": ["r²SCAN single point with electric field gradients, 2 runs (40 atoms, spin-polarised): 9.0 min (72 k-points) and 13 min (120 k-points) on 16 vCPUs (Intel Xeon).", "r²SCAN single point (40 atoms, 120 k-points, spin-polarised): 17 min on 16 vCPUs (Intel Xeon).", "Together these used 10 vCPU-hours."]}}